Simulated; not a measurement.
{"formula": "Cd4Te2SeS", "space_group": "I-42m", "property": "point defect", "of": {"defect": "Se vacancy"}, "method": {"name": "r²SCAN+rVV10 supercell at one k-point, searched from several starting structures in PBEsol, corrected for its size, and set against HSE06's band edges", "program": "VASP 6.6.1, with our DFT code for the band edges and the permittivity, and pydefect 0.10.1 for the correction", "known_error": "Seven anion vacancies' levels were 0.6 eV from measured ones on average; formation energies were 0.5 eV off for Schottky and Frenkel pairs, nearly all in halides, and a like calculation of neutral oxygen vacancies was 0.8 eV off."}, "notes": ["Charges from +2 to 0 were calculated, in a supercell of 48 atoms whose images lie 11.7 Å apart. There, at one mean-value k-point, away from Γ, VASP relaxed seven defect structures with PBEsol, and then, with r²SCAN+rVV10, the best at each charge that the defect held. A relaxation stops, often at its first step in the second functional, once it is predicted to gain under 4 meV more in the first or 8 meV in the second, and that gain is counted. One that runs out of steps may have up to 50 meV left. The size correction (after Kumagai and Oba) uses a static permittivity of 10.2 to 10.3 by axis.", "The remaining notes are on the crystal's structure and ground state.", "Without spin–orbit coupling, a narrow gap in r²SCAN+rVV10 of a compound of Sb, Te, Hg or Tl can be too wide as well as too narrow.", "With spin–orbit coupling a gap in r²SCAN+rVV10 is usually too narrow, so it needn't be nearer the real one than the gap without."], "caution": "Some of these results are doubtful; see the notes after them.", "structure": {"cell": {"a": 6.262, "c": 12.422}, "sites": [["Cd", "8i", 0.2426, 0.2426, 0.3871], ["Te", "4d", 0, 0.5, 0.25], ["Se", "2a", 0, 0, 0], ["S", "2b", 0, 0, 0.5]], "relaxed_in": "r²SCAN+rVV10", "starting_structure": "a calculated one from the Alexandria database"}, "values": {"host_band_gap_eV": 1.38, "stable_charges": [2, 0], "further_charges_may_be_stable": true, "transition_levels": [{"charges": "+2/0", "above_valence_band_eV": 0.89, "below_conduction_band_eV": 0.48}], "formation_energy_with_fermi_level_at_valence_band_top_eV": {"+2": -0.33, "0": 1.46}, "formation_energy_with_fermi_level_in_mid_gap_eV": 1.05, "growth_for_these_energies": {"favours_the_defect": "most", "chemical_potentials_from_elements_at_0_K_eV": {"Se": -1.45}, "in_equilibrium_with": ["the phases into which the crystal would decompose, in its place", "elemental Cd", "solid CdSe from the Materials Project"]}, "opposite_growth": {"chemical_potentials_from_elements_at_0_K_eV": {"Se": -0.42}, "in_equilibrium_with": ["the phases into which the crystal would decompose, in its place", "elemental Te", "solid CdSe from the Materials Project", "solid CdTe from the Materials Project"], "adds_to_formation_energy_eV": 1.03}}, "ground_state": {"method": "r²SCAN+rVV10", "program": "our DFT code", "energy_above_hull_meV_per_atom": 26, "magnetic_order": "none"}, "notes_on_the_results": {"notes": ["Aligned by the mean electrostatic potential, HSE06's valence-band top lies 0.25 eV below r²SCAN+rVV10's, and its conduction-band bottom 0.22 eV above r²SCAN+rVV10's, whose gap is 0.91 eV with the supercell's settings. These values leave out spin–orbit coupling, which narrows the ground state's gap by 0.21 eV. Unless it is said below, a deep level stays put while those edges move, so its depth changes by that edge's shift.", "The level (+2/0) takes more than one electron at once (negative U), and there the charge +1 lies 0.42 eV higher by a hydrogen-like estimate.", "At a charge of +2, its 4 nearest Cd (at first 2.68 Å away) move about 0.8 Å outwards. At a charge of 0, its 4 nearest Cd (at first 2.68 Å away) move by up to 0.8 Å outwards and 0.7 Å inwards.", "These energies put the crystal 26 meV per atom above its competing phases of other formulas, which is within the functional's error, so it is taken as level with them, which narrows the chemical potentials' range or fixes them.", "No run was made at a negative charge, since the search stops where PBEsol shows no level of the defect's own for more electrons, so such a state isn't ruled out.", "With the Fermi level less than 0.17 eV above the valence-band top its energy is below zero, so it would form until it had pushed the Fermi level back."]}, "run_times": {"this_property": ["Our DFT code, r²SCAN single point, 2 runs (8 atoms): 8 s (36 k-points) and 11 s (147 k-points) on 4 vCPUs (Intel Xeon).", "Our DFT code, r²SCAN single point with band energies, 3 runs (8 atoms): from 9 s (5×5×5 k-mesh, bands at 3 k-points) to 32 s (5×5×5 k-mesh, bands at 61 k-points) on 4 vCPUs (Intel Xeon), summing to 52 s.", "Our DFT code, HSE06 single point with band energies (8 atoms, 75 k-points, bands at 1 k-point): 85 s on 16 vCPUs (Intel Xeon).", "Our DFT code, r²SCAN DFPT Γ-point phonons, permittivity and Born charges with their ground state (8 atoms, 5×5×5 k-mesh, 9×9×9 k-mesh for the density and further k-points of its own for the field's response): 3.0 min on 4 vCPUs (Intel Xeon 6975P-C).", "pydefect, finite-size charge corrections, 6 runs: 2 s each on 4 vCPUs (AMD EPYC), summing to 12 s.", "Its runs, timed or not, include those on the perfect crystal, and any on an element, but not those behind its hull of competing phases."]}}